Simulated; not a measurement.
{"formula": "Sr2CoScPO3", "space_group": "P4/nmm", "property": "relaxed structure and formation energy", "method": {"name": "r²SCAN", "program": "dft", "known_error": "On oxides and halides in our tests, it missed measured formation enthalpies by 0.07 eV per atom and volumes by 1% on average. Its competing phases and elements may have used any of our builds. Put on one zero, their energies agreed within 0.13 meV per atom in nine of ten, but about one magnetic run in fifty ended in another state."}, "notes": ["A learned potential took the relaxation's first steps, and DFT finished it. No distortion of lower symmetry was looked for, except any that an order of spins or orbitals brings, so the crystal may be unstable against one.", "The hull is built from a list of measured and predicted phases of these elements, in the same method. Most of those were relaxed by a learned potential and then loosely by DFT, which in a few left the potential's cell as it was.", "In our tests the cohesive energies of 22 transition metals missed by 0.4 eV per atom on average, and a compound carries its elements' errors in proportion.", "The states at the Fermi level are averaged over about 0.1 eV.", "A label such as Sr1 counts that element's sites, in the structure's order.", "Our list of phases has no other structure of this formula, so none was compared.", "The relaxed crystal is itself among the listed phases, one from the Materials Project.", "Without a U, r²SCAN can turn an insulating oxide or halide with moments into a metal.", "r²SCAN can give a metal moments that are too large, or that the real one lacks, and can choose the wrong order."], "caution": "Some of these results are doubtful; see the notes after them.", "structure": {"origin_choice": 2, "cell": {"a": 4, "c": 15.38}, "sites": [["Sr", "2c", 0.25, 0.25, 0.1771], ["Sr", "2c", 0.25, 0.25, 0.4117], ["Co", "2a", 0.75, 0.25, 0], ["Sc", "2c", 0.25, 0.25, 0.698], ["P", "2c", 0.25, 0.25, 0.9337], ["O", "2c", 0.25, 0.25, 0.5688], ["O", "4f", 0.75, 0.25, 0.279]], "relaxed_in": "r²SCAN", "before_relaxation": {"source": "a calculated one from the Open Quantum Materials Database", "space_group": "P4/nmm", "origin_choice": 2, "cell": {"a": 4.019, "c": 15.247}, "sites": [["Sr", "2c", 0.25, 0.25, 0.1743], ["Sr", "2c", 0.25, 0.25, 0.4108], ["Co", "2a", 0.75, 0.25, 0], ["Sc", "2c", 0.25, 0.25, 0.6993], ["P", "2c", 0.25, 0.25, 0.9359], ["O", "2c", 0.25, 0.25, 0.5687], ["O", "4f", 0.75, 0.25, 0.2773]]}}, "values": {"formation_energy_eV_per_atom": -2.605, "energy_above_hull_meV_per_atom": 0, "cohesive_energy_eV_per_atom": 5.64, "band_gap_eV": 0.0, "states_at_fermi_level_per_eV_per_atom": 0.11, "unenhanced_sommerfeld_coefficient_mJ_per_K2_per_mol_of_atoms": 0.26, "density_g_per_cm3": 4.83, "volume_Å3_per_atom": 15.38, "magnetic_order": "ferromagnetic", "kind_of_order_is_decided_in_this_method": false, "net_moment_μB_per_formula_unit": 0.62, "dimensions_of_bonding": 3, "is_polar": false, "nearest_neighbours_Å": {"Sc–O": 1.99, "Co–P": 2.25, "Sr–O": 2.42}, "neighbours": {"Sr1": "4 O at 2.54 Å and 4 P at 3.30 Å [SrO₄P₄ square antiprism; 1 more P at 3.74 Å]", "Sr2": "9 O (1 at 2.42, 4 at 2.84 and 4 at 2.86 Å)", "Co": "4 P at 2.25 Å [CoP₄ tetrahedron, angles 102 to 126°]", "Sc": "5 O (1 at 1.99 and 4 at 2.03 Å) [ScO₅ square pyramid]", "P": "4 Co at 2.25 Å and 4 Sr at 3.30 Å", "O1": "1 Sc at 1.99 Å and 5 Sr (1 at 2.42 and 4 at 2.84 Å)", "O2": "2 Sc at 2.03 Å (160° apart) and 4 Sr (2 at 2.54 and 2 at 2.86 Å)"}, "shortest_distances_of_other_pairs_Å": {"Co–Co": 2.83, "Sr–Sc": 3.29, "Sr–Co": 3.38, "Sr–Sr": 3.61}, "lowest_mixture_of_other_formulas": [{"formula": "SrSc2O4", "space_group": "Pnma", "share_of_atoms": 0.438, "formation_energy_eV_per_atom": -3.647, "structure_is_from": "the Materials Project"}, {"formula": "SrCo2P2", "space_group": "I4/mmm", "share_of_atoms": 0.312, "formation_energy_eV_per_atom": -0.845, "structure_is_from": "the Materials Project"}, {"formula": "SrO", "space_group": "Fm-3m", "share_of_atoms": 0.25, "formation_energy_eV_per_atom": -2.976, "structure_is_from": "the Materials Project"}], "energy_above_that_mixture_meV_per_atom": -1}, "notes_on_the_results": {"notes": ["Through its 4 P and 4 O, Sr1 shares faces with 5 Sr, edges with 4 Co and 4 Sc, and corners with 8 Sr and 8 Co. Through its 9 O, Sr2 shares faces with 5 Sr and 4 Sc, edges with 4 Sr, and corners with 8 Sr and 1 Sc. Through its 4 P, Co shares edges with 4 Sr and 4 Co, and corners with 8 Sr and 4 Co (Co–P–Co 126°). Through its 5 O, Sc shares faces with 4 Sr, edges with 4 Sr, and corners with 1 Sr and 4 Sc (Sc–O–Sc 160°).", "The formation energy is relative to fcc Sr (ferromagnetic in r²SCAN, unlike the real metal; the moments lower that metal by about 8 meV per Sr atom), ferromagnetic fcc Co (lower in r²SCAN than its usual form), hcp Sc (ferromagnetic in r²SCAN, unlike the real metal; the moments lower that metal by about 40 meV per Sc atom), black P (measured enthalpies usually start from red P or else from white P, which lies higher) and O₂ molecules.", "The magnetic order is undecided, since the lowest states are too close to rank with confidence."]}, "run_times": {"relaxation_and_ground_state": ["r²SCAN single point, 3 runs (16 atoms): from 13 s (32 k-points, spin-polarised) to 22 s (196 k-points, spin-polarised, light settings) on 4 vCPUs (AMD EPYC), summing to 48 s.", "r²SCAN single point, 18 runs (spin-polarised): from 8 s (16 atoms, 200 k-points, light settings) to 80 s (64 atoms, 64 k-points, light settings) on 16 vCPUs (AMD EPYC), summing to 9.3 min.", "r²SCAN relaxation, 3 runs (spin-polarised): from 18 s (16 atoms, 196 k-points, 5 steps) to 93 s (32 atoms, 80 k-points, 8 steps) on 16 vCPUs (AMD EPYC), summing to 3.2 min.", "r²SCAN single point (16 atoms, 196 k-points, spin-polarised, light settings): 46 s on 4 vCPUs (AMD EPYC).", "r²SCAN single point, 2 runs (spin-polarised, light settings): 16 s (32 atoms, 98 k-points) and 24 s (16 atoms, 196 k-points) on 16 vCPUs (AMD EPYC).", "r²SCAN single point with band energies (16 atoms, 392 k-points, bands at 103 k-points, spin-polarised): 24 s on 16 vCPUs (AMD EPYC).", "Together these used 3.7 vCPU-hours."]}}